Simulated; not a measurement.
{"formula": "Ti2VAu", "space_group": "P4/mmm", "property": "relaxed structure and formation energy", "method": {"name": "r²SCAN", "program": "our DFT code", "known_error": "On magnetic metals in our tests, it missed measured formation enthalpies by 0.08 eV per atom and volumes by 2% on average. Its competing phases and elements may have used any of our builds. Put on one zero, their energies agreed within 0.13 meV per atom in nine of ten, but about one magnetic run in fifty ended in another state."}, "notes": ["A learned potential took the relaxation's first steps, and DFT finished it. No distortion of lower symmetry was looked for, except any that an order of spins or orbitals brings, so the crystal may be unstable against one.", "The values with spin–orbit coupling rest on a further run, with no atom moved and the spins started along c. All the others leave it out. In our tests on six compounds, our DFT code and VASP differed by 0.01 eV per atom on average in the coupling's effect on the formation energy.", "The hull is built from a list of measured and predicted phases of these elements, in the same method. Most of those were relaxed by a learned potential and then loosely by DFT, which in a few left the potential's cell as it was.", "In our tests the cohesive energies of 22 transition metals missed by 0.4 eV per atom on average, and a compound carries its elements' errors in proportion.", "The states at the Fermi level are averaged over about 0.1 eV.", "The formation energy is relative to ω-Ti (lower in r²SCAN than its usual form), bcc V and fcc Au.", "Our list of phases has no other structure of this formula, so none was compared.", "r²SCAN can give a metal moments that are too large, or that the real one lacks, and can choose the wrong order."], "values": {"formation_energy_eV_per_atom": -0.279, "energy_above_hull_meV_per_atom": 40, "cohesive_energy_eV_per_atom": 4.64, "band_gap_eV": 0.0, "states_at_fermi_level_per_eV_per_atom": 0.81, "unenhanced_sommerfeld_coefficient_mJ_per_K2_per_mol_of_atoms": 1.92, "density_g_per_cm3": 8.83, "volume_Å3_per_atom": 16.15, "magnetic_order": "antiferromagnetic", "kind_of_order_is_decided_in_this_method": true, "net_moment_μB_per_formula_unit": 0.0, "formation_energy_with_spin_orbit_eV_per_atom": -0.303, "band_gap_with_spin_orbit_eV": 0.0, "states_at_fermi_level_with_spin_orbit_per_eV_per_atom": 0.79, "dimensions_of_bonding": 3, "is_polar": false, "nearest_neighbours_Å": {"Ti–V": 2.7, "Ti–Au": 2.82}, "neighbours": {"Ti": "4 V at 2.70 Å, 4 Au at 2.82 Å and 6 Ti (1 at 2.94, 4 at 3.20 and 1 at 3.35 Å)", "V": "8 Ti at 2.70 Å, 2 Au at 3.15 Å and 4 V at 3.20 Å", "Au": "8 Ti at 2.82 Å, 2 V at 3.15 Å and 4 Au at 3.20 Å"}, "lowest_mixture_of_other_formulas": [{"formula": "Ti5VAu2", "space_group": "P-4m2", "share_of_atoms": 0.667, "formation_energy_eV_per_atom": -0.359, "structure_is_from": "OQMD"}, {"formula": "TiAu", "space_group": "Pmma", "share_of_atoms": 0.167, "formation_energy_eV_per_atom": -0.478, "structure_is_from": "the Materials Project"}, {"formula": "V", "share_of_atoms": 0.167}], "energy_above_that_mixture_meV_per_atom": 40}, "structure": {"cell": {"a": 3.203, "c": 6.296}, "sites": [["Ti", "2g", 0, 0, 0.2338], ["V", "1c", 0.5, 0.5, 0], ["Au", "1d", 0.5, 0.5, 0.5]], "relaxed_in": "r²SCAN", "before_relaxation": {"source": "a calculated one from the Alexandria database", "space_group": "P4/mmm", "cell": {"a": 3.158, "c": 6.44}, "sites": [["Ti", "2g", 0, 0, 0.2271], ["V", "1c", 0.5, 0.5, 0], ["Au", "1d", 0.5, 0.5, 0.5]]}}, "run_times": {"relaxation_and_ground_state": ["The learned potential PET-OMat, first guess at the structure, which DFT may not use (4 atoms): 8 s on 4 vCPUs (Intel Xeon).", "Our DFT code, r²SCAN single point, 11 runs: from 7 s (4 atoms, 648 k-points, light settings) to 43 s (8 atoms, 400 k-points, spin-polarised, light settings) on 4 vCPUs (Intel Xeon), summing to 3.6 min.", "Our DFT code, r²SCAN single point, 2 runs (8 atoms, spin-polarised): 31 s (640 k-points) and 36 s (1,734 k-points) on 16 vCPUs (Intel Xeon).", "Our DFT code, r²SCAN relaxation (4 atoms, 576 k-points, spin-polarised, 5 steps): 22 s on 4 vCPUs (Intel Xeon).", "Our DFT code, r²SCAN relaxation, 3 runs (spin-polarised): from 21 s (8 atoms, 288 k-points, 6 steps) to 34 s (4 atoms, 3,468 k-points, 5 steps) on 16 vCPUs (Intel Xeon), summing to 80 s.", "Our DFT code, r²SCAN single point with band energies (8 atoms, 1,734 k-points, bands at 168 k-points, spin-polarised): 31 s on 16 vCPUs (Intel Xeon).", "Our DFT code, r²SCAN single point with density of states (8 atoms, 243 k-points, 1,944-point k-mesh for the density of states, spin-polarised): 13 s on 16 vCPUs (Intel Xeon).", "Our DFT code, r²SCAN+SOC single point with density of states (8 atoms, 243 k-points, 1,944-point k-mesh for the density of states): 38 s on 16 vCPUs (Intel Xeon).", "Together these used 77 vCPU-minutes."]}}